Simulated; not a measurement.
{"material": "Bi₂Te₃ on Sb₂Te₃", "family": "stacked monolayers of unlike semiconductors", "design": {"first": "Sb2Te3", "second": "Bi2Te3"}, "what": "The band offsets of one monolayer on another. The barrier for an electron is the second sheet's conduction edge less the first's, and for a hole the first's valence edge less the second's. Where a sheet's two faces are of different elements, the one named last faces the other sheet. A polar sheet's free structure may be given either way up. No sheet's stability was tested. Structures are Cartesian, in Å.", "method": "The programs are VASP 6.6.1 (our patched build r9) and our DFT code, both without spin polarisation. Each free sheet is relaxed in r²SCAN+rVV10 in VASP, within its structure type, after a rough relaxation in PBEsol. Its band edges against the vacuum are from HSE06 in VASP, plus a shift by spin–orbit coupling. Its r²SCAN edges, which are given for comparison, are also VASP's, without the coupling. For Sb₂Te₃, the spin–orbit shift is from r²SCAN in VASP. For Bi₂Te₃, the spin–orbit shift is the difference between HSE06's bands with and without the coupling, in our DFT code. That sheet's bands are then interpolated onto a finer k-mesh, with the help of r²SCAN's bands with the coupling, also from our DFT code. A slightly strained common cell gives the spacing, the binding and the dipole that joining makes, which is added to the offsets. The stack is relaxed in r²SCAN+rVV10 in VASP, with no dipole correction. Its binding and dipole are from single points in r²SCAN+rVV10 in our DFT code, with a dipole correction and without spin–orbit coupling. The common cell stands for a twisted or incommensurate stack, on which the spacing and binding depend. The sheets' mixing of states and screening of each other are left out, as are excitons, and an alloy is one ordered cell. The check against measurements used only VASP, with spin–orbit shifts from r²SCAN, so the steps in our DFT code are untested against measurement.", "check_against_measurements": {"summary": "No barrier for electrons was scored against a measurement in this family. Five between dichalcogenides of Mo, W or Pt were missed by 0.07 eV on average (Baranowski 2017, Li 2021, Catanzaro 2023, Zhao 2024, Zhang 2025). The one that was found for another sheet, from MoS₂ into BN, is converted from two measurements for holes that disagree (Xing 2020, Huberich 2026), and the calculation is 1.3 eV under their mean. The barrier for holes failed its check, mostly through doubtful measurements that it missed by up to 2.8 eV, as from WSe₂ into SnS₂ (Zribi 2019). It was 0.4 to 0.5 eV too small into BN from three dichalcogenides (Ulstrup 2019, Sushko 2020, Magorrian 2022), and 0.4 too large from MoSe₂ into PbI₂ (Xiao 2020). From WS₂ into GaS it is 0.97 eV, against 0.58 for stoichiometric GaS and 0.92 for a sulphur-poor film (Lu 2021). The least change below is a guess from those misses. No binding energy was checked.", "properties": {"barrier for electrons": {"bar": "unchecked", "least_change_taken_as_resolved": "0.6 eV"}}, "failed": {"barrier for holes": "an error in a change of 1.12 eV, against a bar of 0.35 and 1.07 for predicting no change, mostly through three doubtful measurements among nine"}}, "caution": "Some of these results are doubtful; see the notes after them.", "first": {"name": "Sb2Te3", "formula": "Sb2Te3", "structure_type": "five planes, like Bi₂Te₃", "edges_against_the_facing_vacuum_eV": {"r2SCAN": {"valence": -5.108, "conduction": -4.169}, "HSE06": {"valence": -5.252, "conduction": -4.156}, "HSE06_with_spin_orbit_shift": {"valence": -5.186, "conduction": -4.468}}, "edges_in_this_cell's_zone": ["0.35 Å⁻¹ from Γ", "Γ"], "gap_eV": 0.718, "least_direct_gap_eV": 0.953, "vacuum_rise_from_far_to_facing_side_eV": 0.0, "before_relaxing": {"symbols": ["Te", "Sb", "Te", "Sb", "Te"], "cell": [[4.245, 0.0, 0.0], [-2.1225, 3.676278, 0.0], [0.0, 0.0, 19.66]], "positions": [[0.0, 0.0, 7.0], [0.0, 2.450852, 8.415], [2.1225, 1.225426, 9.83], [0.0, 0.0, 11.245], [0.0, 2.450852, 12.66]]}, "relaxed": {"symbols": ["Te", "Sb", "Te", "Sb", "Te"], "cell": [[4.262789, 0.0, 0.0], [-2.131394, 3.691684, 0.0], [0.0, 0.0, 21.381159]], "positions": [[0.0, 0.0, 7.0], [0.0, 2.461122, 8.701821], [2.131394, 1.230561, 10.690579], [-0.0, 0.0, 12.679337], [0.0, 2.461122, 14.381159]]}}, "second": {"name": "Bi2Te3", "formula": "Bi2Te3", "structure_type": "five planes, like Bi₂Te₃", "edges_against_the_facing_vacuum_eV": {"r2SCAN": {"valence": -5.629, "conduction": -4.309}, "HSE06": {"valence": -5.79, "conduction": -4.307}, "HSE06_with_spin_orbit_shift": {"valence": -5.586, "conduction": -5.146}}, "edges_in_this_cell's_zone": ["0.28 Å⁻¹ from Γ", "Γ"], "gap_eV": 0.439, "least_direct_gap_eV": 0.609, "vacuum_rise_from_far_to_facing_side_eV": -0.0, "before_relaxing": {"symbols": ["Te", "Bi", "Te", "Bi", "Te"], "cell": [[4.5, 0.0, 0.0], [-2.25, 3.897114, 0.0], [0.0, 0.0, 20.0]], "positions": [[0.0, 0.0, 7.0], [0.0, 2.598076, 8.5], [2.25, 1.299038, 10.0], [0.0, 0.0, 11.5], [0.0, 2.598076, 13.0]]}, "relaxed": {"symbols": ["Te", "Bi", "Te", "Bi", "Te"], "cell": [[4.37051, 0.0, 0.0], [-2.185255, 3.784972, 0.0], [0.0, 0.0, 21.554565]], "positions": [[0.0, 0.0, 7.0], [-0.0, 2.523315, 8.7212], [2.185255, 1.261657, 10.777283], [-0.0, 0.0, 12.833365], [0.0, 2.523315, 14.554565]]}}, "alignment": "type II, with electrons in Bi₂Te₃ and holes in Sb₂Te₃, 0.05 eV apart", "barriers_from_first_into_second_eV": {"electron": -0.664, "hole": 0.386}, "stack": {"principal_strains": [[0.0127, 0.0127], [-0.0122, -0.0122]], "spacing_A": 3.557, "rigid_binding_meV_per_A2": 14.42, "rise_of_second_sheet_by_the_dipole_eV": 0.014, "before_relaxing": {"symbols": ["Te", "Sb", "Te", "Sb", "Te", "Te", "Sb", "Te", "Sb", "Te", "Te", "Sb", "Te", "Sb", "Te", "Te", "Sb", "Te", "Sb", "Te", "Te", "Sb", "Te", "Sb", "Te", "Te", "Sb", "Te", "Sb", "Te", "Te", "Sb", "Te", "Sb", "Te", "Te", "Bi", "Te", "Bi", "Te", "Te", "Bi", "Te", "Bi", "Te", "Te", "Bi", "Te", "Bi", "Te", "Te", "Bi", "Te", "Bi", "Te", "Te", "Bi", "Te", "Bi", "Te", "Te", "Bi", "Te", "Bi", "Te", "Te", "Bi", "Te", "Bi", "Te"], "cell": [[11.421671, 0.0, 0.0], [-5.710835, 9.891456, 0.0], [0.0, 0.0, 32.517724]], "positions": [[7.342503, 1.413065, 7.0], [4.895002, 0.942043, 8.701821], [5.710836, 3.297151, 10.690579], [7.342503, 1.413065, 12.679337], [4.895002, 0.942043, 14.381159], [6.526669, 5.65226, 7.0], [4.079169, 5.181238, 8.701821], [4.895002, 7.536346, 10.690579], [6.526669, 5.65226, 12.679337], [4.079169, 5.181238, 14.381159], [3.263335, 2.82613, 7.0], [0.815834, 2.355108, 8.701821], [1.631668, 4.710216, 10.690579], [3.263335, 2.82613, 12.679337], [0.815834, 2.355108, 14.381159], [0.0, 0.0, 7.0], [3.263335, 9.420434, 8.701821], [9.790004, 1.884086, 10.690579], [0.0, 0.0, 12.679337], [3.263335, 9.420434, 14.381159], [2.447501, 7.065325, 7.0], [1e-06, 6.594303, 8.701821], [0.815834, 8.949412, 10.690579], [2.447501, 7.065325, 12.679337], [1e-06, 6.594303, 14.381159], [-0.815834, 4.239195, 7.0], [8.158337, 3.768173, 8.701821], [-2.4475, 6.123281, 10.690579], [-0.815834, 4.239195, 12.679337], [8.158337, 3.768173, 14.381159], [-1.631667, 8.47839, 7.0], [-4.079167, 8.007369, 8.701821], [2.447501, 0.471021, 10.690579], [-1.631667, 8.47839, 12.679337], [-4.079167, 8.007369, 14.381159], [1.941667, 8.64839, 25.517724], [2.757501, 6.293282, 23.796524], [0.31, 6.764304, 21.740441], [1.941667, 8.64839, 19.684359], [2.757501, 6.293282, 17.963159], [5.205002, 5.82226, 25.517724], [6.020836, 3.467152, 23.796524], [3.573334, 3.938174, 21.740441], [5.205002, 5.82226, 19.684359], [6.020836, 3.467152, 17.963159], [8.468336, 2.99613, 25.517724], [9.28417, 0.641021, 23.796524], [6.836669, 1.112044, 21.740441], [8.468336, 2.99613, 19.684359], [9.28417, 0.641021, 17.963159], [-2.137501, 7.235325, 25.517724], [-1.321667, 4.880217, 23.796524], [7.652503, 5.351239, 21.740441], [-2.137501, 7.235325, 19.684359], [-1.321667, 4.880217, 17.963159], [1.125834, 4.409195, 25.517724], [1.941667, 2.054086, 23.796524], [-0.505834, 2.525109, 21.740441], [1.125834, 4.409195, 19.684359], [1.941667, 2.054086, 17.963159], [4.389168, 1.583065, 25.517724], [-0.505833, 9.119412, 23.796524], [-2.953334, 9.590434, 21.740441], [4.389168, 1.583065, 19.684359], [-0.505833, 9.119412, 17.963159], [0.31, 0.17, 25.517724], [6.836669, 7.706347, 23.796524], [4.389168, 8.177369, 21.740441], [0.31, 0.17, 19.684359], [6.836669, 7.706347, 17.963159]]}, "relaxed": {"symbols": ["Te", "Sb", "Te", "Sb", "Te", "Te", "Sb", "Te", "Sb", "Te", "Te", "Sb", "Te", "Sb", "Te", "Te", "Sb", "Te", "Sb", "Te", "Te", "Sb", "Te", "Sb", "Te", "Te", "Sb", "Te", "Sb", "Te", "Te", "Sb", "Te", "Sb", "Te", "Te", "Bi", "Te", "Bi", "Te", "Te", "Bi", "Te", "Bi", "Te", "Te", "Bi", "Te", "Bi", "Te", "Te", "Bi", "Te", "Bi", "Te", "Te", "Bi", "Te", "Bi", "Te", "Te", "Bi", "Te", "Bi", "Te", "Te", "Bi", "Te", "Bi", "Te"], "cell": [[11.421671, 0.0, 0.0], [-5.710835, 9.891456, 0.0], [0.0, 0.0, 32.526451]], "positions": [[7.340652, 1.413711, 7.00155], [4.896555, 0.934436, 8.668343], [5.709913, 3.29549, 10.667888], [7.336483, 1.419196, 12.633108], [4.883935, 0.962484, 14.325963], [6.529626, 5.650531, 7.001552], [4.068607, 5.183312, 8.674998], [4.897544, 7.533433, 10.654326], [6.524554, 5.638468, 12.621595], [4.093369, 5.174922, 14.325298], [3.263466, 2.825698, 7.001279], [0.817413, 2.359335, 8.680698], [1.627408, 4.705758, 10.63557], [3.274033, 2.828632, 12.632358], [0.781033, 2.367228, 14.301664], [-0.002032, -0.001681, 7.000533], [3.264241, 9.419475, 8.677392], [9.786597, 1.885308, 10.656158], [-0.002562, 0.004452, 12.598111], [3.252064, 9.380733, 14.300982], [2.450804, 7.061923, 7.000068], [0.001823, 6.59127, 8.68598], [0.824654, 8.949878, 10.647003], [2.442322, 7.065191, 12.637114], [0.006801, 6.597983, 14.339912], [-0.820446, 4.239232, 7.0], [8.162744, 3.774559, 8.669202], [-2.44843, 6.130732, 10.645476], [-0.819164, 4.240023, 12.641023], [8.168298, 3.76296, 14.33299], [-1.629933, 8.485018, 7.000942], [-4.079572, 8.006237, 8.679401], [2.445617, 0.471235, 10.657512], [-1.623678, 8.477569, 12.624009], [-4.051778, 8.023266, 14.269298], [1.941758, 8.648389, 25.524098], [2.761146, 6.289499, 23.787201], [0.312442, 6.764398, 21.689417], [1.937081, 8.646129, 19.616198], [2.747638, 6.309312, 17.859679], [5.201519, 5.823678, 25.524408], [6.020836, 3.465066, 23.776721], [3.567994, 3.931161, 21.705364], [5.195939, 5.810146, 19.626445], [6.015371, 3.464544, 17.84581], [8.469682, 2.998527, 25.525548], [9.28113, 0.641602, 23.781123], [6.842817, 1.112746, 21.71455], [8.464633, 3.003291, 19.612915], [9.29217, 0.670211, 17.88301], [-2.138075, 7.233272, 25.523113], [-1.325412, 4.878253, 23.786332], [7.647893, 5.355284, 21.706929], [-2.125934, 7.229109, 19.624371], [-1.322681, 4.872537, 17.852063], [1.126511, 4.409251, 25.524801], [1.942877, 2.054236, 23.781976], [-0.506182, 2.529893, 21.697906], [1.123475, 4.415915, 19.612671], [1.973477, 2.043959, 17.884672], [4.389208, 1.580332, 25.526451], [-0.50557, 9.126388, 23.783467], [-2.950311, 9.587842, 21.699447], [4.399936, 1.58327, 19.615632], [-0.506599, 9.107308, 17.858511], [0.311424, 0.170451, 25.52399], [6.837494, 7.706601, 23.7807], [4.388265, 8.177368, 21.696733], [0.308382, 0.176622, 19.646488], [6.814288, 7.693433, 17.914728]]}}, "notes_on_the_results": {"warnings": ["Whatever its alignment is said to be, the junction has next to no gap, by HSE06's or r²SCAN's edges or at the k-points of the strained stack. Electrons can then cross between the sheets, which the stack's coarse k-mesh counts badly, so the dipole, the barriers and the type of alignment are unreliable."]}, "run_times": ["HSE06 bands of a free sheet in our DFT code, on 12×12 k-points (5 atoms): 51 s on 16 vCPUs (AMD EPYC).", "HSE06 bands of a free sheet with spin–orbit coupling in our DFT code, on 12×12 k-points (5 atoms): 3,155 s on 16 vCPUs (Intel Xeon).", "r²SCAN bands of a free sheet with spin–orbit coupling in our DFT code, on 24×24 k-points (5 atoms): 75 s on 16 vCPUs (Intel Xeon).", "single point in r²SCAN+rVV10, in our DFT code (70 atoms): 55 s on 16 vCPUs (Intel Xeon).", "single point in r²SCAN+rVV10, in our DFT code, 2 runs (35 atoms): 30 to 44 s each on 8 vCPUs (AMD EPYC)."]}